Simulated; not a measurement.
{"formula": "ZrHSeCl", "space_group": "R3m", "property": "Bader charges", "method": {"name": "r²SCAN+rVV10, with Bader's analysis of the density", "program": "our DFT code", "known_error": "In our tests on over 100 crystals, our DFT code's and VASP's mean charges of an element differed by 0.01 e in the median, and by about 0.3 e at most, in perchlorates, where our DFT code's match a calculation with all the electrons."}, "notes": ["A Bader charge is not an oxidation state: in a salt it's usually smaller, and in an alloy it also counts how the atoms share the space.", "Our own script averages the atoms' charges, and gives any maximum of the density on a bond between two like atoms of a non-metal or metalloid to those atoms.", "The remaining notes are on the crystal's structure and ground state.", "The gap in r²SCAN+rVV10 is typically 20 to 30% too narrow, by our tests."], "values": {"mean_charges_e": {"Zr": 2.04, "H": -0.54, "Se": -0.83, "Cl": -0.66}, "mean_basin_volumes_Å3": {"Zr": 12.1, "H": 5.5, "Se": 28.9, "Cl": 25.6}}, "structure": {"cell": {"a": 3.546, "c": 19.862}, "sites": [["Zr", "3a", 0, 0, 0], ["H", "3a", 0, 0, 0.3357], ["Se", "3a", 0, 0, 0.5786], ["Cl", "3a", 0, 0, 0.7551]], "relaxed_in": "r²SCAN+rVV10", "starting_structure": "a calculated one from the Alexandria database"}, "ground_state": {"method": "r²SCAN+rVV10", "program": "our DFT code", "energy_above_hull_meV_per_atom": 0, "magnetic_order": "none"}, "run_times": {"this_property": ["Our DFT code, r²SCAN+rVV10 single point with Bader charges (4 atoms, 578 k-points): 14 s on 4 vCPUs (Intel Xeon)."]}}